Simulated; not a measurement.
{"formula": "SrTcO3", "space_group": "Pm-3m", "property": "relaxed structure and formation energy", "method": {"name": "r²SCAN", "program": "dft", "known_error": "On oxides and halides in our tests, it missed measured formation enthalpies by 0.07 eV per atom and volumes by 1% on average. Its competing phases and elements may have used any of our builds. Put on one zero, their energies agreed within 0.13 meV per atom in nine of ten, but about one magnetic run in fifty ended in another state."}, "notes": ["A learned potential took the relaxation's first steps, and DFT finished it. No distortion of lower symmetry was looked for, except any that an order of spins or orbitals brings, so the crystal may be unstable against one.", "The hull is built from a list of measured and predicted phases of these elements, in the same method. Most of those were relaxed by a learned potential and then loosely by DFT, which in a few left the potential's cell as it was.", "In our tests the cohesive energies of 22 transition metals missed by 0.4 eV per atom on average, and a compound carries its elements' errors in proportion.", "The density takes Tc's mass number as 98.", "The formation energy is relative to fcc Sr (ferromagnetic in r²SCAN, unlike the real metal; the moments lower that metal by about 8 meV per Sr atom), hcp Tc and O₂ molecules.", "A real form can lie above another if it is made at high pressure or temperature. DFT can also misrank two forms, as r²SCAN puts rutile above anatase, and hcp Co above bcc.", "Technetium has no stable isotope, so this crystal is radioactive.", "Its gap is called direct or indirect in the zone of the magnetic cell, which is twice as large as the crystal's primitive cell and folds its bands.", "r²SCAN can choose the wrong magnetic order, or give one to a crystal that really has none."], "caution": "Some of these results are doubtful; see the notes after them.", "values": {"formation_energy_eV_per_atom": -2.418, "energy_above_hull_meV_per_atom": 10, "cohesive_energy_eV_per_atom": 5.73, "band_gap_eV": 1.51, "gap_is_direct": false, "least_direct_gap_eV": 1.62, "density_g_per_cm3": 6.24, "volume_Å3_per_atom": 12.43, "magnetic_order": "antiferromagnetic", "kind_of_order_is_decided_in_this_method": true, "net_moment_μB_per_formula_unit": 0.0, "dimensions_of_bonding": 3, "is_polar": false, "nearest_neighbours_Å": {"Tc–O": 1.98, "Sr–O": 2.8}, "neighbours": {"Sr": "12 O at 2.80 Å [SrO₁₂ cuboctahedron]", "Tc": "6 O at 1.98 Å [TcO₆ octahedron]", "O": "2 Tc at 1.98 Å (180° apart) and 4 Sr at 2.80 Å"}, "shortest_distances_of_other_pairs_Å": {"Sr–Tc": 3.43, "Sr–Sr": 3.96, "Tc–Tc": 3.96}, "lowest_mixture_of_other_formulas": [{"formula": "Sr3Tc2O7", "space_group": "I4/mmm", "share_of_atoms": 0.8, "formation_energy_eV_per_atom": -2.541, "structure_is_by_analogy": true}, {"formula": "TcO2", "space_group": "P2_1/c", "share_of_atoms": 0.2, "formation_energy_eV_per_atom": -1.667, "structure_is_from": "the Materials Project"}], "energy_above_that_mixture_meV_per_atom": -51}, "structure": {"cell": {"a": 3.962}, "sites": [["Sr", "1a", 0, 0, 0], ["Tc", "1b", 0.5, 0.5, 0.5], ["O", "3c", 0, 0.5, 0.5]], "relaxed_in": "r²SCAN", "before_relaxation": {"source": "a calculated one from the Materials Project", "space_group": "Pm-3m", "cell": {"a": 3.962}, "sites": [["Sr", "1a", 0, 0, 0], ["Tc", "1b", 0.5, 0.5, 0.5], ["O", "3c", 0, 0.5, 0.5]]}}, "measured": ["The measured Néel temperature is 1023 K (quoted by Middey et al., arXiv:1112.5587, 2011)."], "notes_on_the_results": {"notes": ["Through its 12 O, Sr shares faces with 6 Sr and 8 Tc, and corners with 12 Sr. Through its 6 O, Tc shares faces with 8 Sr, and corners with 6 Tc (Tc–O–Tc 180°).", "The crystal lies 10 meV per atom above another structure of this formula, one from the Materials Project in space group Pnma. That structure has a formation energy of −2.428 eV per atom and 12.4 Å³ per atom, and is listed with 20 atoms in its primitive cell. On its own mesh of k-points, that structure's gap is 1.5 eV in r²SCAN (a full calculation may find another magnetic order, and a gap that differs by about 1 eV). The Materials Project or the COD lists a sample in that space group.", "The relaxed crystal is itself among the listed phases, one from the Materials Project, and the Materials Project or the COD lists a sample in its space group.", "Without a U, the gap in r²SCAN of a compound with moments on an open d shell can be several times too narrow."]}, "run_times": {"relaxation_and_ground_state": ["The learned potential PET-MAD, first guess at the structure, which DFT may not use (5 atoms): 10 s on 4 vCPUs (Intel Xeon).", "r²SCAN single point, 9 runs: from 5 s (5 atoms, 128 k-points, spin-polarised) to 10 s (10 atoms, 216 k-points, spin-polarised, light settings) on 4 vCPUs (AMD EPYC), summing to 63 s.", "r²SCAN relaxation, 2 runs (spin-polarised, 5 steps): 7 s (10 atoms, 4×4×4 k-mesh) and 8 s (5 atoms, 686 k-points) on 4 vCPUs (AMD EPYC).", "r²SCAN single point (5 atoms, 128 k-points, spin-polarised): 6 s on 4 vCPUs (AMD EPYC).", "r²SCAN relaxation (5 atoms, 686 k-points, spin-polarised, 5 steps): 10 s on 4 vCPUs (AMD EPYC).", "r²SCAN single point with band energies, 2 runs (10 atoms, 7×7×7 k-mesh, spin-polarised): 10 s (bands at 21 k-points) and 11 s (bands at 34 k-points) on 4 vCPUs (AMD EPYC).", "Together these used 8.3 vCPU-minutes."]}}